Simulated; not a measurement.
{"formula": "TlCdFe2I8", "space_group": "P1", "property": "Mössbauer parameters", "of": {"nucleus": "57Fe"}, "method": {"name": "r²SCAN+rVV10", "program": "dft", "known_error": ""}, "notes": ["The parameters are for atoms at rest. Velocities are for the γ ray of 14.41 keV. They are calculated without the U, on the structure and in the magnetic order that r²SCAN+U+rVV10 gave. The splitting has the sign of eQVzz, for the excited level's tabulated quadrupole moment Q of +160 mb (Stone, IAEA, INDC(NDS)-0833, 2021). A site's number counts its element's sites in the structure's order.", "The isomer shift is against α-iron, at room temperature, from the density at the nucleus by a straight line that is fitted to the measured shifts of 37 sites. A negative field opposes the moment. The field isn't given as a value for a crystal with a gap, or with O, S, F, Cl or Br, since in high-spin iron(III) salts the functional gives only about 55% of the measured one, and in high-spin iron(II) salts the orbital and dipolar parts, which are left out, can cancel most of it.", "Spin–orbit coupling is left out, which can move the gradients at and beside Tl and I. In our tests it moved some heavy elements' by next to nothing, and Bi's in Bi₂Se₃ by over half.", "The gradients are those of the magnetic state, whose order, uneven filling of the orbitals or slight distortion can give a site a gradient or an asymmetry that the structure's symmetry forbids.", "Where the asymmetry is near 1, the signs and Vzz's axis say little.", "The remaining notes are on the crystal's structure and ground state.", "In our tests on five chlorides and bromides, the gap in r²SCAN with a U was up to 1.5 eV too narrow.", "With spin–orbit coupling a gap in r²SCAN+U+rVV10 is usually too narrow, so it needn't be nearer the real one than the gap without.", "r²SCAN+U+rVV10 can choose the wrong magnetic order, or give one to a crystal that really has none.", "With a U, an order of the d orbitals can distort a crystal far more than it really does."], "caution": "The crystal's structure or ground state is in some doubt; see the notes after the results.", "structure": {"cell": {"a": 7.124, "b": 7.134, "c": 9.966, "alpha": 85.39, "beta": 85.77, "gamma": 71.17}, "sites": [["Tl", "1a", 0, 0, 0], ["Cd", "1a", 0.018, 0.9818, 0.4721], ["Fe", "1a", 0.3742, 0.3419, 0.2634], ["Fe", "1a", 0.6207, 0.5899, 0.7122], ["I", "1a", 0.2354, 0.7105, 0.7127], ["I", "1a", 0.2557, 0.2297, 0.5048], ["I", "1a", 0.2744, 0.7435, 0.2636], ["I", "1a", 0.3143, 0.2601, 0.0242], ["I", "1a", 0.7176, 0.67, 0.9335], ["I", "1a", 0.7336, 0.2072, 0.7058], ["I", "1a", 0.7509, 0.7287, 0.4922], ["I", "1a", 0.7742, 0.2572, 0.2701]], "relaxed_in": "r²SCAN+U+rVV10 (U = 2.5 eV on Fe)", "starting_structure": "a calculated one from the Alexandria database"}, "values": {"sites": {"Fe1": {"isomer_shift_mm_per_s": 0.7, "quadrupole_splitting_mm_per_s": -2.28, "Vzz_1e21_V_per_m2": -12.2, "asymmetry": 0.89, "Vzz_axis": "at 74° to its shortest bond (to I)", "contact_hyperfine_field_T": null, "spin_moment_in_atomic_sphere_μB": 3.47}, "Fe2": {"isomer_shift_mm_per_s": 0.37, "quadrupole_splitting_mm_per_s": -0.4, "Vzz_1e21_V_per_m2": -2.38, "asymmetry": 0.07, "Vzz_axis": "at 14° to its shortest bond (to I)", "contact_hyperfine_field_T": null, "spin_moment_in_atomic_sphere_μB": 3.68}}, "mean_isomer_shift_mm_per_s": 0.53}, "ground_state": {"method": "r²SCAN+U+rVV10", "program": "dft", "energy_above_hull_meV_per_atom": 94, "magnetic_order": "antiferromagnetic"}, "notes_on_the_results": {"notes": ["At Fe1 the calculation gives a contact hyperfine field of −9.3 T.", "At Fe2 the calculation gives a contact hyperfine field of −11.5 T.", "By Löwdin's projections, Fe1's d orbitals hold 6.41 electrons, and dxy + dx²−y² − (dxz + dyz)/2 − dz² is −0.61, with z along the axis of Vzz; Fe2's d orbitals hold 6.27 electrons, and dxy + dx²−y² − (dxz + dyz)/2 − dz² is −0.05, with z along the axis of Vzz. These counts move charge from anions to cations, so they compare only between sites with like neighbours, and to about 0.03 electron. A positive imbalance makes Vzz more positive, but uneven p orbitals, which aren't counted, often outweigh it.", "The remaining notes are on the crystal's structure and ground state.", "The crystal's relaxation began in space group C2/m with 12 atoms in the primitive cell, and didn't keep that symmetry.", "The electrons with a U may settle in several states, and this is the lowest that a search found in this cell.", "The ground state's band edges weren't searched for again with spin–orbit coupling, so its gap with that may be too wide."]}, "run_times": {"this_property": ["r²SCAN+rVV10 single point, 3 runs (24 atoms, spin-polarised): from 6.8 min (54 k-points) to 13 min (12 k-points) on 16 vCPUs, summing to 27 min.", "r²SCAN+rVV10 single point with electric field gradients (24 atoms, 54 k-points, spin-polarised): 6.2 min on 16 vCPUs (AMD EPYC).", "Together these used 8.9 vCPU-hours."]}}